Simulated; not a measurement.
{"formula": "Ca2CuGe3", "space_group": "P6/mmm", "property": "Bader charges", "method": {"name": "r²SCAN, with Bader's analysis of the density", "program": "our DFT code", "known_error": "In our tests on over 100 crystals, our DFT code's and VASP's mean charges of an element differed by 0.01 e in the median, and by about 0.3 e at most, in perchlorates, where our DFT code's match a calculation with all the electrons."}, "notes": ["A Bader charge is not an oxidation state: in a salt it's usually smaller, and in an alloy it also counts how the atoms share the space.", "Our own script averages the atoms' charges, and gives any maximum of the density on a bond between two like atoms of a non-metal or metalloid to those atoms.", "Electrons between the atoms, as in an electride, count as an atom's unless the density has a maximum there."], "values": {"mean_charges_e": {"Ca": 1.41, "Cu": -0.44, "Ge": -0.8}, "mean_basin_volumes_Å3": {"Ca": 14.5, "Cu": 20.0, "Ge": 26.5}}, "structure": {"cell": {"a": 8.266, "c": 4.348}, "sites": [["Ca", "1a", 0, 0, 0], ["Ca", "3f", 0.5, 0, 0], ["Cu", "2d", "1/3", "2/3", 0.5], ["Ge", "6m", 0.1711, 0.3422, 0.5]], "relaxed_in": "r²SCAN", "starting_structure": "a calculated one, made by putting other elements into a structure from the Materials Project or the Crystallography Open Database and relaxing it with the learned potential PET-OMat"}, "ground_state": {"method": "r²SCAN", "program": "our DFT code", "energy_above_hull_meV_per_atom": 10, "magnetic_order": "none"}, "notes_on_the_results": {"notes": ["The remaining notes are on the crystal's structure and ground state.", "The crystal lies 10 meV per atom above another structure of this formula, one from Alexandria in space group Fmmm."]}, "run_times": {"this_property": ["Our DFT code, r²SCAN single point with Bader charges (12 atoms, 432 k-points): 31 s on 4 vCPUs (AMD EPYC)."]}}